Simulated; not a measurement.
{"formula": "Na2ZrGeO5", "space_group": "P2_1/c", "property": "refractive index and optical absorption", "method": {"name": "r²SCAN by independent particles, moved to HSE06's gap, without excitons, local fields, phonons or spin–orbit coupling", "program": "dft", "known_error": "In our tests on 54 crystals with direct gaps over 1.2 eV, it missed the refractive index measured below the gap by 3% on average, while Abbe numbers were about a quarter too high, and absorption near the edge was often only half the measured."}, "notes": ["The remaining notes are on the crystal's structure and ground state.", "The gap in r²SCAN is typically 20 to 30% too narrow, by our tests."], "values": {"refractive_index_at_long_wavelengths": 1.77, "electronic_permittivity": 3.15, "refractive_index_at_589_nm": 1.8, "refractive_index_at_589_nm_by_polarisation": {"nearly perpendicular to the bc plane": 1.79, "at 4° from c": 1.8, "along b": 1.82}, "birefringence_at_long_wavelengths": 0.033, "birefringence_at_589_nm": 0.037, "abbe_number": 38, "onset_of_direct_absorption_at_1_per_μm_eV": 5.91, "onset_above_band_gap_eV": 0.69, "onset_of_direct_absorption_at_10_per_μm_eV": 6.01, "direct_absorption_at_589_nm_per_μm": 0, "efficiency_of_an_ideal_solar_cell_0.5_μm_thick_by_direct_absorption_percent": 0.0}, "structure": {"cell": {"a": 14.186, "b": 5.548, "c": 13.877, "beta": 119.51}, "sites": [["Na", "4e", 0.0769, 0.269, 0.4267], ["Na", "4e", 0.179, 0.7313, 0.3499], ["Na", "4e", 0.3221, 0.2554, 0.1717], ["Na", "4e", 0.4223, 0.731, 0.3524], ["Zr", "4e", 0.0624, 0.2323, 0.1934], ["Zr", "4e", 0.4362, 0.7366, 0.6316], ["Ge", "4e", 0.1583, 0.7125, 0.0922], ["Ge", "4e", 0.3399, 0.22, 0.4328], ["O", "4e", 0.0023, 0.5241, 0.2307], ["O", "4e", 0.0904, 0.6902, 0.4543], ["O", "4e", 0.1213, 0.6026, 0.6693], ["O", "4e", 0.1301, 0.0943, 0.6011], ["O", "4e", 0.2023, 0.2169, 0.847], ["O", "4e", 0.2988, 0.7714, 0.6492], ["O", "4e", 0.3588, 0.5887, 0.9685], ["O", "4e", 0.3826, 0.0989, 0.0492], ["O", "4e", 0.4127, 0.201, 0.8659], ["O", "4e", 0.496, 0.0329, 0.7266]], "relaxed_in": "r²SCAN", "starting_structure": "a measured one from the Crystallography Open Database"}, "ground_state": {"method": "r²SCAN", "program": "dft", "energy_above_hull_meV_per_atom": 5, "magnetic_order": "none"}, "notes_on_the_results": {"notes": ["Every transition is moved up by 1.02 eV, which makes the least direct gap 5.22 eV, as in HSE06. That is also its band gap.", "The transition across r²SCAN's least direct gap, at Γ, is weak: its Kane energy 2|p|²/m is 0.10 eV, as a mean over polarisations. That is summed over the 3 transitions within about 0.03 eV of the lowest. The first transition at that point whose mean Kane energy is 1 eV or more lies 0.79 eV higher.", "Direct absorption that is under 1 per μm, but can still matter in a thick piece, begins at the least direct gap of 5.22 eV.", "Some polarisation reaches 1 per μm at 5.78 eV, and at 5.93 eV all of them do, a spread of 0.15 eV. The first polarisation lies at 4° from c and the last perpendicular to the bc plane, 87° apart.", "Up to 12 eV, the mean ε₂, smoothed by 0.1 eV, has peaks of 4.2 at 7.1 eV and 3.1 at 11.1 eV.", "The onsets share the error of HSE06's gap. In our tests on crystals other than halides to which it gave 4 to 6 eV, HSE06 missed 14 measured band gaps by 0.4 eV on average, nearly always too narrow, and 28 edges of absorption by as much, either way."]}, "run_times": {"this_property": ["HSE06 single point with band energies (72 atoms, 8 k-points, bands at 4 k-points): 38 s on 32 vCPUs (AMD EPYC).", "r²SCAN single point with independent-particle optics (72 atoms, 24 k-points, 12-point k-mesh for the optics, 542 bands, k·p interpolation between the k-points): 2.4 min on 16 vCPUs (Intel Xeon).", "r²SCAN single point with independent-particle optics (72 atoms, 24 k-points, 1 k-point for the optics, 160 empty bands): 1.7 min on 16 vCPUs (Intel Xeon).", "Together these used 86 vCPU-minutes."]}}